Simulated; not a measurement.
{"formula": "Co2Ni", "space_group": "I4_1/amd", "property": "electric field gradients and quadrupole couplings", "method": {"name": "r²SCAN", "program": "our DFT code", "known_error": "In our tests on 74 crystals, none a known magnet or with a U, 83 quadrupole couplings lay typically 10% from the measured ones, but small ones can be far off, and in four salts with nearly degenerate d orbitals Fe's Mössbauer splittings were mostly 1.6 to 3 times too large."}, "notes": ["The gradients are for atoms at rest. Vzz is the tensor's principal value of largest size. A coupling is the size of eQVzz/h, for the isotope's tabulated quadrupole moment Q (Stone, IAEA, INDC(NDS)-0833, 2021). A site's number counts its element's sites in the structure's order.", "The gradient at Ni is less sure than the known error says. In our repeats of gradients over 0.3 × 10²¹ V/m² that passed our other checks, our DFT code's and VASP's sizes differed by over a quarter at 17 of 48 sites of Ni and 12 of 44 of Ir, against 4% of all others.", "The gradients are those of the magnetic state, whose order, uneven filling of the orbitals or slight distortion can give a site a gradient or an asymmetry that the structure's symmetry forbids. Where it makes a site's atoms differ, the largest is given. An NQR line leaves out the hyperfine field of that order, which would split it.", "The remaining notes are on the crystal's structure and ground state.", "r²SCAN puts the magnetic metals Cr, Fe and Co too low in energy beside many of their compounds, so one that has been made can seem unstable, most of all where that element is among its competing phases.", "r²SCAN can give a metal moments that are too large, or that the real one lacks, and can choose the wrong order."], "caution": "Some of these results are doubtful; see the notes after them.", "structure": {"origin_choice": 2, "cell": {"a": 3.526, "c": 20.575}, "sites": [["Co", "8e", 0, 0.25, 0.1245], ["Co", "8e", 0, 0.25, 0.2922], ["Ni", "8e", 0, 0.25, 0.791]], "relaxed_in": "r²SCAN", "starting_structure": "a calculated one from the Alexandria database"}, "values": {"sites": {"Co1": {"Vzz_1e21_V_per_m2": -1.39, "asymmetry": 0.03, "Vzz_axis": "at right angles to c", "isotope": "59Co", "quadrupole_coupling_size_MHz": 14.2, "highest_NQR_line_MHz": 3.03}, "Co2": {"Vzz_1e21_V_per_m2": 1.14, "asymmetry": 0.13, "Vzz_axis": "along c", "isotope": "59Co", "quadrupole_coupling_size_MHz": 11.6, "highest_NQR_line_MHz": 2.48}, "Ni": {"Vzz_1e21_V_per_m2": -0.27, "asymmetry": 0.83, "isotope": "61Ni", "quadrupole_coupling_size_MHz": 1.06, "highest_NQR_line_MHz": 0.588}}}, "ground_state": {"method": "r²SCAN", "program": "our DFT code", "energy_above_hull_meV_per_atom": 17, "magnetic_order": "ferromagnetic"}, "notes_on_the_results": {"notes": ["By Löwdin's projections, Co1's d orbitals hold 7.75 electrons, and dxy + dx²−y² − (dxz + dyz)/2 − dz² is −0.06, with z along the axis of Vzz; Co2's d orbitals hold 7.73 electrons, and dxy + dx²−y² − (dxz + dyz)/2 − dz² is +0.04, with z along the axis of Vzz. These counts move charge from anions to cations, so they compare only between sites with like neighbours, and to about 0.03 electron. A positive imbalance makes Vzz more positive, but uneven p orbitals, which aren't counted, often outweigh it.", "At Ni, a coarser mesh of k-points may change the gradient by up to a quarter, or by 0.04 × 10²¹ V/m² where it is small.", "Where the asymmetry is near 1, Vzz's sign and axis say little."]}, "run_times": {"this_property": ["Our DFT code, r²SCAN single point with electric field gradients, 2 runs (12 atoms, spin-polarised): 18 s (675 k-points) and 1.8 min (1,600 k-points) on 16 vCPUs.", "Our DFT code, r²SCAN single point (12 atoms, 675 k-points, spin-polarised): 25 s on 16 vCPUs (AMD EPYC).", "Together these used 40 vCPU-minutes."]}}